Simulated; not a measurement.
{"formula": "Ba13Au2", "space_group": "P-1", "property": "magnetic ground state among collinear orders", "method": {"name": "r²SCAN", "program": "dft", "known_error": "On metals with no moment on V to Ni or in an f shell in our tests, it told rightly whether a magnet has a net moment or is an antiferromagnet in 4 of 7, gave moments to 7 of 18 that have no magnetic order, and made weak magnets' moments several times too large. Its competing phases and elements may have used any of our builds. Put on one zero, their energies agreed within 0.13 meV per atom in nine of ten, but about one magnetic run in fifty ended in another state."}, "notes": ["The moments are spins alone, and a site's is that within a sphere whose radius is about 0.4 of its atom's shortest bond.", "A label such as Ba4 counts that element's sites, in the structure's order.", "The polarisation is averaged over about 0.1 eV.", "The values leave out spin–orbit coupling.", "r²SCAN can give a metal moments that are too large, or that the real one lacks, and can choose the wrong order."], "caution": "Some of these results are doubtful; see the notes after them.", "structure": {"cell": {"a": 7.964, "b": 10.465, "c": 12.326, "alpha": 64.77, "beta": 84.48, "gamma": 81.68}, "sites": [["Ba", "1a", 0, 0, 0], ["Ba", "2i", 0.0877, 0.8493, 0.6934], ["Ba", "2i", 0.1507, 0.6917, 0.3855], ["Ba", "2i", 0.2361, 0.5348, 0.0774], ["Ba", "2i", 0.3052, 0.3808, 0.7707], ["Ba", "2i", 0.3794, 0.23, 0.4641], ["Ba", "2i", 0.4559, 0.0775, 0.1549], ["Au", "2i", 0.195, 0.1153, 0.7317]], "relaxed_in": "r²SCAN", "starting_structure": "a calculated one from the Alexandria database"}, "values": {"magnetic_order": "ferromagnetic", "kind_of_order_is_decided_in_this_method": false, "net_moment_μB_per_formula_unit": 0.1, "magnetisation_T": 0.001, "site_moments_μB": {"Ba4": -0.06}, "spin_polarisation_at_fermi_level_percent": 2, "list_of_orders": [{"order": "parallel spins", "energy_meV_per_magnetic_atom": 0}, {"order": "no moments", "energy_meV_per_magnetic_atom": 114}]}, "ground_state": {"method": "r²SCAN", "program": "dft", "energy_above_hull_meV_per_atom": 0}, "notes_on_the_results": {"notes": ["By their coarse meshes of k-points, the list's energies can be several meV off.", "The magnetic order is undecided, since no order with opposed spins was tried. The values are for parallel spins.", "This is the lowest state found from two collinear starts. The list's distances and energies, per magnetic atom, are from rougher runs with fewer k-points, on the structure relaxed from parallel spins. With the two compared states relaxed and with the full k-points, the best other state lies 102 meV per magnetic atom higher. The atoms that count as magnetic here are 15% of the Ba."]}}